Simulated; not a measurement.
{"series": "Core levels after adsorption of MeOH on hydroxylated HfO₂", "what_changes": "its form and face", "about": "These values are gathered from the members' own records, and the series may have further members that aren't given here. A pair of members is compared in the methods that have both. The methods disagree on it if two put it in opposite orders, each by more than any stated margin, and it's otherwise too close to tell if one is within that margin. Signs are counted likewise. A percentage is null where the mean size is within the margin. Agreement between methods doesn't show that they're right.", "quantities": [{"quantity": "O 1s binding energy from the clean face's vacuum level, in eV", "methods_and_checks": ["Plane-wave PAW DFT in VASP 6.6.1, as the difference of total energies with and without a core hole, corrected on a surface for the hole's periodic images. Each functional takes the same structure, which r²SCAN+rVV10 in our DFT code relaxed, mostly from a learned potential's proposal. Each element's binding energies are tied to one measured line, so the functionals' agreement on their size shows little, and it's their changes between members that test them. The runs have a frozen core, and on our test molecules r²SCAN's 2p shifts of Al, Si, P and S were on average 6 to 7% larger than all-electron PySCF's, by up to 0.6 eV, and some metals' were off by as large a share or more. A small shift whose initial- and final-state parts nearly cancel can be off by a larger one. A member with unlike atoms of an element gives the sort that its note names. Unless the quantity names an element, that atom can be of another element from one member to the next, as the one that binds comes first. Outside metals each face has its own zero, its vacuum level, so a change of binding energy between faces includes that of their potentials, and spectra wouldn't show it as it stands. Members can differ in their site and coverage, and their own records have the known errors."], "members": [{"member": "hydroxylated monoclinic HfO₂(-111), with 2.3 terminal OH and 2.3 bridging OH per nm²", "note": "1s of O in MeOH, bonded to H and C, and to Hf of the surface; its sort is unchecked against measurements", "r²SCAN": 537.99, "HSE06": 538.0, "PBEsol": 538.0}, {"member": "hydroxylated monoclinic HfO₂(001), with 7.6 bridging OH per nm²", "note": "1s of O in MeOH, bonded to H and C, and to Hf of the surface; its sort is unchecked against measurements", "r²SCAN": 538.76, "HSE06": 538.79, "PBEsol": 538.74}, {"member": "amorphous HfO₂ with 6.7 OH per nm²", "note": "1s of O in MeOH, bonded to H and C, and to Hf of the surface; its sort is unchecked against measurements", "r²SCAN": 537.68, "HSE06": 537.69, "PBEsol": 537.66}], "agreement": {"margin": 0.1, "all methods": {"on_each_member's_sign": {"agree": 3, "disagree": 0}, "on_each_pair's_order": {"agree": 3, "disagree": 0}}, "HSE06 against r²SCAN": {"on_each_member's_sign": {"agree": 3, "disagree": 0}, "on_each_pair's_order": {"agree": 3, "disagree": 0}, "mean_difference": 0.0167, "mean_absolute_difference_as_percent_of_the_mean_size": 0.0, "mean_absolute_difference_in_changes_between_members_as_percent_of_their_mean_size": 1.9}, "PBEsol against r²SCAN": {"on_each_member's_sign": {"agree": 3, "disagree": 0}, "on_each_pair's_order": {"agree": 3, "disagree": 0}, "mean_difference": -0.01, "mean_absolute_difference_as_percent_of_the_mean_size": 0.0, "mean_absolute_difference_in_changes_between_members_as_percent_of_their_mean_size": 2.8}}}, {"quantity": "shift from free MeOH's O bonded to H and C, in eV", "methods_and_checks": ["Plane-wave PAW DFT in VASP 6.6.1, as the difference of total energies with and without a core hole, corrected on a surface for the hole's periodic images. Each functional takes the same structure, which r²SCAN+rVV10 in our DFT code relaxed, mostly from a learned potential's proposal. Each element's binding energies are tied to one measured line, so the functionals' agreement on their size shows little, and it's their changes between members that test them. The runs have a frozen core, and on our test molecules r²SCAN's 2p shifts of Al, Si, P and S were on average 6 to 7% larger than all-electron PySCF's, by up to 0.6 eV, and some metals' were off by as large a share or more. A small shift whose initial- and final-state parts nearly cancel can be off by a larger one. A member with unlike atoms of an element gives the sort that its note names. Unless the quantity names an element, that atom can be of another element from one member to the next, as the one that binds comes first. Outside metals each face has its own zero, its vacuum level, so a change of binding energy between faces includes that of their potentials, and spectra wouldn't show it as it stands. Members can differ in their site and coverage, and their own records have the known errors."], "members": [{"member": "hydroxylated monoclinic HfO₂(-111), with 2.3 terminal OH and 2.3 bridging OH per nm²", "note": "1s of O in MeOH, bonded to H and C, and to Hf of the surface; counted from free MeOH's O bonded to H and C; its sort is unchecked against measurements", "r²SCAN": -1.11, "HSE06": -1.1, "PBEsol": -1.18}, {"member": "hydroxylated monoclinic HfO₂(001), with 7.6 bridging OH per nm²", "note": "1s of O in MeOH, bonded to H and C, and to Hf of the surface; counted from free MeOH's O bonded to H and C; its sort is unchecked against measurements", "r²SCAN": -0.34, "HSE06": -0.31, "PBEsol": -0.44}, {"member": "amorphous HfO₂ with 6.7 OH per nm²", "note": "1s of O in MeOH, bonded to H and C, and to Hf of the surface; counted from free MeOH's O bonded to H and C; its sort is unchecked against measurements", "r²SCAN": -1.43, "HSE06": -1.41, "PBEsol": -1.52}], "agreement": {"margin": 0.1, "all methods": {"on_each_member's_sign": {"agree": 3, "disagree": 0}, "on_each_pair's_order": {"agree": 3, "disagree": 0}}, "HSE06 against r²SCAN": {"on_each_member's_sign": {"agree": 3, "disagree": 0}, "on_each_pair's_order": {"agree": 3, "disagree": 0}, "mean_difference": 0.02, "mean_absolute_difference_as_percent_of_the_mean_size": 2.1, "mean_absolute_difference_in_changes_between_members_as_percent_of_their_mean_size": 1.8}, "PBEsol against r²SCAN": {"on_each_member's_sign": {"agree": 3, "disagree": 0}, "on_each_pair's_order": {"agree": 3, "disagree": 0}, "mean_difference": -0.0867, "mean_absolute_difference_as_percent_of_the_mean_size": 9.0, "mean_absolute_difference_in_changes_between_members_as_percent_of_their_mean_size": 2.8}}}, {"quantity": "C 1s binding energy from the clean face's vacuum level, in eV", "methods_and_checks": ["Plane-wave PAW DFT in VASP 6.6.1, as the difference of total energies with and without a core hole, corrected on a surface for the hole's periodic images. Each functional takes the same structure, which r²SCAN+rVV10 in our DFT code relaxed, mostly from a learned potential's proposal. Each element's binding energies are tied to one measured line, so the functionals' agreement on their size shows little, and it's their changes between members that test them. The runs have a frozen core, and on our test molecules r²SCAN's 2p shifts of Al, Si, P and S were on average 6 to 7% larger than all-electron PySCF's, by up to 0.6 eV, and some metals' were off by as large a share or more. A small shift whose initial- and final-state parts nearly cancel can be off by a larger one. A member with unlike atoms of an element gives the sort that its note names. Unless the quantity names an element, that atom can be of another element from one member to the next, as the one that binds comes first. Outside metals each face has its own zero, its vacuum level, so a change of binding energy between faces includes that of their potentials, and spectra wouldn't show it as it stands. Members can differ in their site and coverage, and their own records have the known errors."], "members": [{"member": "hydroxylated monoclinic HfO₂(-111), with 2.3 terminal OH and 2.3 bridging OH per nm²", "note": "1s of C in MeOH, bonded to 3 H and O; its sort is unchecked against measurements", "r²SCAN": 291.58, "HSE06": 291.62, "PBEsol": 291.47}, {"member": "hydroxylated monoclinic HfO₂(001), with 7.6 bridging OH per nm²", "note": "1s of C in MeOH, bonded to 3 H and O; its sort is unchecked against measurements", "r²SCAN": 292.15, "HSE06": 292.22, "PBEsol": 292.02}, {"member": "amorphous HfO₂ with 6.7 OH per nm²", "note": "1s of C in MeOH, bonded to 3 H and O; its sort is unchecked against measurements", "r²SCAN": 291.25, "HSE06": 291.31, "PBEsol": 291.12}], "agreement": {"margin": 0.1, "all methods": {"on_each_member's_sign": {"agree": 3, "disagree": 0}, "on_each_pair's_order": {"agree": 3, "disagree": 0}}, "HSE06 against r²SCAN": {"on_each_member's_sign": {"agree": 3, "disagree": 0}, "on_each_pair's_order": {"agree": 3, "disagree": 0}, "mean_difference": 0.0567, "mean_absolute_difference_as_percent_of_the_mean_size": 0.0, "mean_absolute_difference_in_changes_between_members_as_percent_of_their_mean_size": 3.3}, "PBEsol against r²SCAN": {"on_each_member's_sign": {"agree": 3, "disagree": 0}, "on_each_pair's_order": {"agree": 3, "disagree": 0}, "mean_difference": -0.123, "mean_absolute_difference_as_percent_of_the_mean_size": 0.0, "mean_absolute_difference_in_changes_between_members_as_percent_of_their_mean_size": 2.2}}}, {"quantity": "shift from free MeOH's C bonded to 3 H and O, in eV", "methods_and_checks": ["Plane-wave PAW DFT in VASP 6.6.1, as the difference of total energies with and without a core hole, corrected on a surface for the hole's periodic images. Each functional takes the same structure, which r²SCAN+rVV10 in our DFT code relaxed, mostly from a learned potential's proposal. Each element's binding energies are tied to one measured line, so the functionals' agreement on their size shows little, and it's their changes between members that test them. The runs have a frozen core, and on our test molecules r²SCAN's 2p shifts of Al, Si, P and S were on average 6 to 7% larger than all-electron PySCF's, by up to 0.6 eV, and some metals' were off by as large a share or more. A small shift whose initial- and final-state parts nearly cancel can be off by a larger one. A member with unlike atoms of an element gives the sort that its note names. Unless the quantity names an element, that atom can be of another element from one member to the next, as the one that binds comes first. Outside metals each face has its own zero, its vacuum level, so a change of binding energy between faces includes that of their potentials, and spectra wouldn't show it as it stands. Members can differ in their site and coverage, and their own records have the known errors."], "members": [{"member": "hydroxylated monoclinic HfO₂(-111), with 2.3 terminal OH and 2.3 bridging OH per nm²", "note": "1s of C in MeOH, bonded to 3 H and O; counted from free MeOH's C bonded to 3 H and O; its sort is unchecked against measurements", "r²SCAN": -0.93, "HSE06": -0.9, "PBEsol": -1.01}, {"member": "hydroxylated monoclinic HfO₂(001), with 7.6 bridging OH per nm²", "note": "1s of C in MeOH, bonded to 3 H and O; counted from free MeOH's C bonded to 3 H and O; its sort is unchecked against measurements", "r²SCAN": -0.35, "HSE06": -0.3, "PBEsol": -0.46}, {"member": "amorphous HfO₂ with 6.7 OH per nm²", "note": "1s of C in MeOH, bonded to 3 H and O; counted from free MeOH's C bonded to 3 H and O; its sort is unchecked against measurements", "r²SCAN": -1.25, "HSE06": -1.21, "PBEsol": -1.36}], "agreement": {"margin": 0.1, "all methods": {"on_each_member's_sign": {"agree": 3, "disagree": 0}, "on_each_pair's_order": {"agree": 3, "disagree": 0}}, "HSE06 against r²SCAN": {"on_each_member's_sign": {"agree": 3, "disagree": 0}, "on_each_pair's_order": {"agree": 3, "disagree": 0}, "mean_difference": 0.04, "mean_absolute_difference_as_percent_of_the_mean_size": 4.7, "mean_absolute_difference_in_changes_between_members_as_percent_of_their_mean_size": 2.2}, "PBEsol against r²SCAN": {"on_each_member's_sign": {"agree": 3, "disagree": 0}, "on_each_pair's_order": {"agree": 3, "disagree": 0}, "mean_difference": -0.1, "mean_absolute_difference_as_percent_of_the_mean_size": 11.9, "mean_absolute_difference_in_changes_between_members_as_percent_of_their_mean_size": 3.3}}}, {"quantity": "shift from the substrate's own line, of a surface atom that the species has changed, in eV", "methods_and_checks": ["Plane-wave PAW DFT in VASP 6.6.1, as the difference of total energies with and without a core hole, corrected on a surface for the hole's periodic images. Each functional takes the same structure, which r²SCAN+rVV10 in our DFT code relaxed, mostly from a learned potential's proposal. Each element's binding energies are tied to one measured line, so the functionals' agreement on their size shows little, and it's their changes between members that test them. The runs have a frozen core, and on our test molecules r²SCAN's 2p shifts of Al, Si, P and S were on average 6 to 7% larger than all-electron PySCF's, by up to 0.6 eV, and some metals' were off by as large a share or more. A small shift whose initial- and final-state parts nearly cancel can be off by a larger one. A member with unlike atoms of an element gives the sort that its note names. Unless the quantity names an element, that atom can be of another element from one member to the next, as the one that binds comes first. Outside metals each face has its own zero, its vacuum level, so a change of binding energy between faces includes that of their potentials, and spectra wouldn't show it as it stands. Members can differ in their site and coverage, and their own records have the known errors."], "members": [{"member": "hydroxylated monoclinic HfO₂(-111), with 2.3 terminal OH and 2.3 bridging OH per nm²", "note": "4f7/2 of surface Hf bonded to 6 O, and to O of the species; its sort is unchecked against measurements", "r²SCAN": 0.17, "HSE06": 0.19, "PBEsol": 0.16}, {"member": "hydroxylated monoclinic HfO₂(001), with 7.6 bridging OH per nm²", "note": "4f7/2 of surface Hf bonded to 6 O, and to O of the species; its sort is unchecked against measurements", "r²SCAN": 0.06, "HSE06": 0.07, "PBEsol": 0.06}, {"member": "amorphous HfO₂ with 6.7 OH per nm²", "note": "4f7/2 of surface Hf bonded to 6 O, and to O of the species; its sort is unchecked against measurements", "r²SCAN": 0.4, "HSE06": 0.43, "PBEsol": 0.36}], "agreement": {"margin": 0.1, "all methods": {"on_each_member's_sign": {"agree": 2, "disagree": 0, "too_close_to_tell": 1}, "on_each_pair's_order": {"agree": 2, "disagree": 0, "too_close_to_tell": 1}}, "HSE06 against r²SCAN": {"on_each_member's_sign": {"agree": 2, "disagree": 0, "too_close_to_tell": 1}, "on_each_pair's_order": {"agree": 3, "disagree": 0}, "mean_difference": 0.02, "mean_absolute_difference_as_percent_of_the_mean_size": 9.5, "mean_absolute_difference_in_changes_between_members_as_percent_of_their_mean_size": 5.9}, "PBEsol against r²SCAN": {"on_each_member's_sign": {"agree": 2, "disagree": 0, "too_close_to_tell": 1}, "on_each_pair's_order": {"agree": 2, "disagree": 0, "too_close_to_tell": 1}, "mean_difference": -0.0167, "mean_absolute_difference_as_percent_of_the_mean_size": 7.9, "mean_absolute_difference_in_changes_between_members_as_percent_of_their_mean_size": 11.8}}}]}